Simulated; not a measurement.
{"formula": "Hg2BeTe3", "space_group": "Cmc2_1", "property": "relaxed structure and formation energy", "method": {"name": "r²SCAN+rVV10", "program": "dft", "known_error": "On compounds with a large volume per atom in our tests, it missed measured formation enthalpies by 0.06 eV per atom and volumes by 1.7% on average. Its competing phases and elements may have used one too. Put on one zero, their energies agreed within 0.13 meV per atom in nine of ten, but about one magnetic run in fifty ended in another state."}, "notes": ["A learned potential took the relaxation's first steps, and DFT finished it. No distortion of lower symmetry was looked for, except any that an order of spins or orbitals brings, so the crystal may be unstable against one.", "The values with spin–orbit coupling rest on a further run, with no atom moved. All the others leave it out.", "The hull is built from a list of measured and predicted phases of these elements, in the same method. Most of those were relaxed by a learned potential and then loosely by DFT, which in a few left the potential's cell as it was.", "A label such as Te1 counts that element's sites, in the structure's order.", "The formation energy is relative to solid Hg, hcp Be and trigonal Te.", "Our list of phases has no other structure of this formula, so none was compared.", "Without spin–orbit coupling, a narrow gap in r²SCAN+rVV10 of a compound of Sb, Te, Hg or Tl can be too wide as well as too narrow.", "With spin–orbit coupling a gap in r²SCAN+rVV10 is usually too narrow, so it needn't be nearer the real one than the gap without."], "structure": {"cell": {"a": 13.102, "b": 7.596, "c": 7.195}, "sites": [["Hg", "8b", 0.1584, 0.1696, 0], ["Be", "4a", 0, 0.3459, 0.494], ["Te", "4a", 0, 0.3686, 0.8377], ["Te", "8b", 0.1506, 0.1866, 0.391]], "relaxed_in": "r²SCAN+rVV10", "before_relaxation": {"source": "a calculated one from the Open Quantum Materials Database", "space_group": "Cmc2_1", "cell": {"a": 13.32, "b": 7.706, "c": 7.295}, "sites": [["Hg", "8b", 0.1579, 0.1688, 0], ["Be", "4a", 0, 0.347, 0.4919], ["Te", "4a", 0, 0.3698, 0.8352], ["Te", "8b", 0.1497, 0.1888, 0.3916]]}}, "values": {"formation_energy_eV_per_atom": -0.248, "energy_above_hull_meV_per_atom": 13, "cohesive_energy_eV_per_atom": 2.4, "band_gap_eV": 0.81, "gap_is_direct": true, "least_direct_gap_eV": 0.81, "density_g_per_cm3": 7.36, "volume_Å3_per_atom": 29.83, "magnetic_order": "none", "formation_energy_with_spin_orbit_eV_per_atom": -0.256, "band_gap_with_spin_orbit_eV": 0.56, "least_direct_gap_with_spin_orbit_eV": 0.56, "dimensions_of_bonding": 3, "is_polar": true, "nearest_neighbours_Å": {"Be–Te": 2.43, "Hg–Te": 2.82}, "neighbours": {"Hg": "4 Te (3 at 2.82 and 1 at 2.84 Å) [HgTe₄ tetrahedron]", "Be": "4 Te (2 at 2.43, 1 at 2.44 and 1 at 2.48 Å) [BeTe₄ tetrahedron]", "Te1": "2 Be at 2.44 and 2.48 Å (121° apart) and 2 Hg at 2.82 Å", "Te2": "1 Be at 2.43 Å and 3 Hg (2 at 2.82 and 1 at 2.84 Å)"}, "lowest_mixture_of_other_formulas": [{"formula": "HgTe", "space_group": "F-43m", "share_of_atoms": 0.667, "formation_energy_eV_per_atom": -0.161, "structure_is_from": "the Materials Project"}, {"formula": "BeTe", "space_group": "F-43m", "share_of_atoms": 0.333, "formation_energy_eV_per_atom": -0.461, "structure_is_from": "the Materials Project"}], "energy_above_that_mixture_meV_per_atom": 13}, "notes_on_the_results": {"notes": ["Through its 4 Te, Hg shares corners with 7 Hg (Hg–Te–Hg 95 to 105°) and 5 Be. Through its 4 Te, Be shares corners with 10 Hg and 2 Be (Be–Te–Be 121°).", "No moments survive from a start with parallel spins.", "The band gap is direct, at Γ."]}, "run_times": {"relaxation_and_ground_state": ["The learned potential PET-MAD, first guess at the structure, which DFT may not use (12 atoms): 16 s on 4 vCPUs (Intel Xeon).", "r²SCAN+rVV10 single point, 4 runs (12 atoms): from 16 s (36 k-points) to 21 s (128 k-points) on 4 vCPUs (AMD EPYC), summing to 75 s.", "r²SCAN+rVV10 relaxation (12 atoms, 60 k-points, 5 steps): 10 s on 16 vCPUs (AMD EPYC).", "r²SCAN+rVV10 single point with band energies (12 atoms, 72 k-points, bands at 76 k-points): 17 s on 16 vCPUs (AMD EPYC).", "r²SCAN+rVV10 single point with band energies (12 atoms, 72 k-points, bands at 4 k-points): 13 s on 4 vCPUs (AMD EPYC).", "r²SCAN+rVV10+SOC single point with band energies, 2 runs (12 atoms, 36 k-points): 16 s (with a search for the band edges over many further k-points) and 26 s (bands at 10 k-points) on 16 vCPUs (AMD EPYC).", "Together these used 25 vCPU-minutes."]}}